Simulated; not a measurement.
{"film": "amorphous In–Ga–Zn oxide (In:Ga:Zn = 3:1:2)", "defect": "one added H", "method": "Plane-wave PAW DFT in VASP 6.6.1, with the potentials In_d, Ga_d_GW, Zn, O and H, at 450 eV, in a periodic amorphous cell of about 72 metal atoms, made self-consistent at the one k-point (¼, ¼, ¼). Each run begins with a rough one in PBEsol, which in a charged cell gives a BRMIX warning, as it starts from neutral atoms. Every run is a single point at a structure that r²SCAN relaxed in our DFT code, in a cell that a learned potential had quenched. A defect's structure is a minimum from a search about one site. It needn't be the lowest there, nor its charge the stable one. The cell has one defect for about 100 O, and a uniform background cancels any charge. Its O are matched to the perfect film's by the least movement, which also names any vacant site, and a distance from the defect is from the nearest of that site and its H. r²SCAN and LAK are meta-GGAs, and HSE06 is a screened hybrid. A shift is a core electron's binding energy, as XPS sees it, less its element's mean in the perfect cell. An initial-state shift has no hole, and is that of the depth of r²SCAN's 1s level, for the metals too. A shift with the hole comes from the cost in total energy of taking an electron from one atom's O 1s, In 3d, Ga 2p or Zn 2p shell and out of the cell, while the valence electrons relax, without spin, and the atoms and the other core electrons are held. That cost less the 1s level's depth is set against its mean over eight O, or two atoms of that metal, drawn at random from the perfect cell, and the difference is added to the initial-state shift. A defect's cell is aligned with the perfect one on the levels of the half of the atoms that lie furthest from the defect. The atoms described are any hydroxyl's O, the nearest metal to any H on metal and, where electrons are trapped, the nearby metal or pair of metals whose spheres gain most s electrons in r²SCAN. Beside an H, those must also match the metals that hold the electrons in our DFT code. If that leaves no O or no metal, the most changed one is added, which is that within 4 Å whose 1s level the defect moves most, up or down. In, Ga and Zn count as bonded to O within 2.65, 2.35 and 2.5 Å, and to H within 2.45, 2.2 and 2.25, and H to O within 1.3.", "film's_making": "The film is modelled by 7 cubic, periodic and stoichiometric cells of 168 atoms, with no surface and no hydrogen of their own. A learned potential cooled each from a melt, at 10 K/ps from 1,900 to 700 K, at no pressure. 1 more of this film's cells was dropped for beginning to crystallise. r²SCAN relaxed the cells to zero pressure, though a cube keeps a shear stress of about 1 GPa, and aged them: it put a vacancy (neutral, and +2) or a proton at each O, or a hydride beside each metal atom, relaxed, undid that and relaxed again, and kept any form that was over 0.04 eV lower with no O–O or metal–metal bond. A wider search can still find lower ones. A sputtered or ALD film isn't made so, and its structure may differ.", "known_errors": "An initial-state shift can have the wrong sign beside a defect: in our first 450 or so defects, r²SCAN's hole added 0.4 to 1.0 eV at a hydroxyl, and took 0.3 to 1.0 eV from a metal with trapped electrons, 0.2 ± 0.1 from a hydride's metal and 0.1 ± 0.2 from an O beside a vacancy. Beside a charged defect that was alone, with no free carriers, the shifts would be roughly 0.2 eV higher for each positive charge and lower for each negative one, which can be 100% of them, and that isn't added. The few drawn atoms leave the zero of the shifts with a hole unsure by about 0.04 eV, or 8% of a shift of 0.5 eV. In five defects' cells, a cutoff of 600 eV or four k-points moved r²SCAN's shifts by at most 0.01 eV, or 2% of their mean size. Between gases, such shifts were within about 5% of those of PySCF with all electrons, though each metal had only two or three gases. No larger cell was tried, and no second code has repeated a film.", "lab_check": "Against hydroxyls' measured O 1s shifts in eight crystalline hydroxides and oxyhydroxides, r²SCAN's were 14% (0.16 eV) off on average, mostly too small, which passes our bar of 25%. LAK's and HSE06's were 12% off. In amorphous InGaZnO₄, ZnGa₂O₄ and ZnAl₂O₄, seven separations of O 1s from a metal's line, less the same in that metal's own oxide, were 92% (0.23 eV) off in r²SCAN, which misses that bar, though the sources themselves scatter by 0.1 to 0.3 eV. The shifts of metal–metal bonds in GaSe and InSe had the right sign and were 33% too small, but are too few for a test. No shift at a vacancy or a hydride was checked.", "series": "XPS shifts: added H atoms in amorphous In–Ga–Zn oxide (In:Ga:Zn = 3:1:2)", "cell": {"name": "cell 2, site 145", "atoms_with_no_defect": "In36 Ga12 Zn24 O96", "side_Å": 12.87, "film's_density_g/cm³": 6.19}, "charge": "−1", "hydrogen_is": "a hydroxyl", "atoms_within_4_Å_of_the_defect_or_described_below,_by_their_numbers_in_this_cell,_xyz_in_Å": "H 168: 0.00 0.00 0.00; O 159: 0.27 -0.18 -0.92; Ga 41: 1.07 -1.89 -0.90; In 8: 1.46 -0.37 2.09; In 9: 0.77 1.58 -2.00; O 137: -0.38 -2.97 -0.60; O 158: -2.16 -1.62 1.65; Zn 52: -2.66 0.79 -1.80; O 108: -3.27 0.52 -0.07; O 96: -1.84 1.27 2.50; O 76: 2.71 -1.98 -0.08; O 145: 1.34 3.05 -0.71; O 147: -1.26 1.68 -2.71; O 84: -2.51 -1.18 -2.16; In 14: -3.25 -1.51 -0.13; In 16: -0.88 -3.20 1.51; Zn 51: -0.19 2.07 3.01; O 81: 2.70 0.70 -2.46; O 127: 2.91 1.33 1.97; Ga 44: -2.57 -0.35 2.90; O 75: 1.82 -2.48 -2.52", "about_this_form": ["In r²SCAN this form's highest filled level lies over the conduction edge or within 0.3 eV of it, so in a larger cell the band may take its electrons.", "Its H is bonded as at charge +1, and metals nearby trap the two further electrons. Except in Ga-rich films with no In, such forms nearly always lie over their site's form at +1 in HSE06, even with the Fermi level at the conduction edge."], "atoms": [{"line": "O 1s of atom 159", "is": "a hydroxyl's O", "neighbours_(and_how_many_O_each_metal_has)": "Ga at 1.89 Å (4 O), In at 2.13 Å (5 O); H at 0.977 Å", "from_the_defect_Å": 0.98, "in_the_perfect_film": "Ga at 1.86 Å (4 O), In at 2.19 Å (5 O), In at 2.23 Å (5 O)", "moved_from_there_Å": 0.88, "initial-state_shift_in_r²SCAN_eV": 1.06, "of_which_the_change_from_the_perfect_film_eV": 0.98, "shift_with_the_hole_eV": {"r²SCAN": 1.58, "LAK": 1.63, "HSE06": 1.56}}, {"line": "In 3d of atom 8", "is": "a metal with a share of the trapped electrons", "neighbours": "O at 2.17, 2.19 and 2.24 Å; nearest metal Zn at 3.09 Å", "from_the_defect_Å": 2.58, "in_the_perfect_film": "O at 2.16, 2.18, 2.20, 2.23 and 2.36 Å; nearest metal Ga at 3.04 Å", "moved_from_there_Å": 0.28, "s_electrons_gained_in_r²SCAN": 0.27, "initial-state_shift_in_r²SCAN_eV": -0.17, "of_which_the_change_from_the_perfect_film_eV": -0.63, "shift_with_the_hole_eV": {"r²SCAN": -1.15, "LAK": -1.18, "HSE06": -1.31}}], "other_atoms_within_4_Å": {"columns": "the atom (and its neighbours), its distance from the defect in Å, its initial-state shift in r²SCAN, and the change in that from the perfect film, in eV", "rows": ["Ga 41 (4 O) 2.35 0.14 0.21", "In 9 (5 O) 2.66 -0.06 -0.21", "O 137 (In2Ga) 3.05 0.07 0.14", "O 158 (In2Ga) 3.16 0.16 -0.05", "Zn 52 (4 O) 3.31 -0.33 0.01", "O 108 (In2Zn) 3.31 -0.76 -0.05", "O 96 (InGaZn) 3.35 -0.20 -0.02", "O 76 (In2Ga) 3.36 -0.23 0.12", "O 145 (In2Ga) 3.41 -0.30 0.01", "O 147 (In2Zn2) 3.43 0.04 0.05", "O 84 (In2Zn2) 3.52 -0.20 0.02", "In 14 (5 O) 3.59 -0.39 0.00", "In 16 (5 O) 3.65 -0.52 -0.06", "Zn 51 (4 O) 3.66 -0.01 -0.12", "O 81 (In3Zn) 3.72 0.03 -0.07", "O 127 (In3) 3.76 -0.65 -0.19", "Ga 44 (4 O) 3.89 0.08 -0.03", "O 75 (In3Ga) 3.98 0.09 -0.01"]}, "initial-state_shifts_in_r²SCAN_of_the_cell's_95_O_other_than_a_hydroxyl's": {"mean_change_from_the_perfect_film_of_the_11_within_4_Å_eV": 0.0, "greatest_eV": {"here": 0.92, "at_the_same_sites_in_the_perfect_film": 1.02}, "number_over_+0.8_eV": {"here": 1, "at_the_same_sites_in_the_perfect_film": 1}}, "rough_addition_to_the_shifts_beside_the_defect_if_it_were_alone,_with_no_background_or_free_carriers,_as_a_point_charge_in_the_film's_calculated_static_permittivity_eV": -0.19, "mean_seconds_for_one_hole_on_16_vCPUs,_with_the_last_two_starting_from_r²SCAN's_orbitals": {"the start in PBEsol": 246, "r²SCAN": 406, "LAK": 487, "HSE06": 2616}, "run_times": ["r²SCAN ground state, with core levels and field gradients, in VASP, 2 runs (168 to 169 atoms): 549 to 809 s each on 16 vCPUs (AMD EPYC).", "single points with a core hole in r²SCAN, then LAK, then HSE06, in VASP, 2 runs (169 atoms): 3,239 to 4,274 s each on 16 vCPUs (AMD EPYC, Intel Xeon).", "LAK ground state, with core levels and field gradients, in VASP (169 atoms): 990 s on 16 vCPUs (AMD EPYC).", "HSE06 ground state, with core levels and field gradients, in VASP (169 atoms): 3,133 s on 16 vCPUs (AMD EPYC)."]}